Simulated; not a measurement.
{"formula": "K6VBr8", "space_group": "Fm-3m", "property": "orbital make-up of the electronic states", "method": {"name": "r²SCAN+U+rVV10 (U = 1 eV on V), with Löwdin's projections of the states", "program": "our DFT code", "known_error": "In our tests on eleven compounds of Cr to Ni, VASP's U, which acts on other orbitals than our DFT code's, gave the d states 1 to 9 points more of the valence edge, in one made the lowest empty state another band's, and moved the d states' centre up by up to 0.4 eV and the anion's p down by up to 0.6 in the five where those were compared, while another choice of orbitals often changes a share by 10 to 60% of itself."}, "notes": ["Our DFT code projects the states on free atoms' orbitals, made orthogonal by Löwdin's method, and our own script averages over energy, so counts and shares are approximate.", "A shell's centre is the mean energy of the middle 80% of its filled states, over all its element's atoms, and its marks are the means around their 10% and 90% points. Its count includes its share of the bonds, so a formally empty shell has one too.", "Energies are from the valence-band top, and states are counted down to −17 eV. A shell may have gaps between its marks, so its centre is a mean and needn't be a level. Weight in a distant band can pull a mark far out, and the centre too.", "The U lowers the filled states of the shell that it acts on and raises the empty ones, so these figures depend on its size.", "The shares of the highest filled and the lowest empty state are means over any states that are degenerate with them. Those within 0.3 eV can differ, since a flatter band nearby can outweigh that state.", "The rest of the states lies in shells that aren't named, such as most elements' outer s, or in no orbital, as between the atoms. Most metals' empty p shells aren't projected on, so their neighbours' counts and shares take in part of that weight.", "These states are calculated without spin–orbit coupling, which would split Br 4p.", "The remaining notes are on the crystal's structure and ground state.", "In our tests on five chlorides and bromides, the gap in r²SCAN with a U was up to 1.5 eV too narrow.", "r²SCAN+U+rVV10 can choose the wrong magnetic order, or give one to a crystal that really has none."], "caution": "The crystal's structure or ground state is in some doubt; see the notes after the results.", "structure": {"cell": {"a": 12.889}, "sites": [["K", "24d", 0, 0.25, 0.25], ["V", "4a", 0, 0, 0], ["Br", "8c", 0.25, 0.25, 0.25], ["Br", "24e", 0.2103, 0, 0]], "relaxed_in": "r²SCAN+U+rVV10 (U = 1 eV on V)", "starting_structure": "a calculated one, made by putting other elements into a structure from the Materials Project or the Crystallography Open Database and relaxing it with the learned potential PET-OMat"}, "values": {"filled_shells": {"K 3p": {"electrons_per_atom": 6.0, "centre_eV": -13.21, "lower_mark_eV": -13.3, "upper_mark_eV": -13.1}, "V 3d": {"electrons_per_atom": 3.6, "centre_eV": -0.61, "lower_mark_eV": -2.9, "upper_mark_eV": 0.0}, "Br 4p": {"electrons_per_atom": 5.7, "centre_eV": -2.42, "lower_mark_eV": -3.2, "upper_mark_eV": -1.8}}, "shares_within_0.3_eV_of_the_valence_band_top_percent": {"V 3d": 86, "Br 4p": 12, "the rest": 1}, "shares_within_0.3_eV_of_the_conduction_band_bottom_percent": {"V 3d": 74, "Br 4p": 11, "the rest": 16}, "shares_of_the_highest_filled_state_percent": {"V 3d": 85, "Br 4p": 14, "the rest": 1}, "shares_of_the_lowest_empty_state_percent": {"V 3d": 70, "Br 4p": 8, "the rest": 22}, "other_spins_edge_below_the_valence_band_top_eV": 1.74, "other_spins_edge_above_the_conduction_band_bottom_eV": 0.22, "top_and_bottom_have_opposite_spins": false}, "ground_state": {"method": "r²SCAN+U+rVV10", "program": "our DFT code", "energy_above_hull_meV_per_atom": 25, "magnetic_order": "ferromagnetic", "kind_of_order_is_decided_in_this_method": false}, "notes_on_the_results": {"notes": ["The highest energy at which K 3p holds most of the states is −12.92 eV, and the next band begins 8.85 eV above that.", "The remaining notes are on the crystal's structure and ground state.", "The magnetic order is undecided, since the lowest states are too close to rank with confidence. The spins lie 9.1 Å or more apart and hardly couple, so they would be paramagnetic at all but the lowest temperatures.", "The gap depends on the order: in r²SCAN+U+rVV10 and on the same k-points, another state, with opposed spins and no net moment, has a gap that is 0.07 eV wider."]}, "run_times": {"this_property": ["Our DFT code, r²SCAN+U+rVV10 single point with density of states (15 atoms, 4×4×4 k-mesh, 8×8×8 k-mesh for the density of states, spin-polarised): 33 s on 16 vCPUs (Intel Xeon)."]}}